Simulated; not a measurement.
{"formula": "Ti4Nb3Sn", "space_group": "P4/mmm", "property": "magnetic ground state among collinear orders", "method": {"name": "r²SCAN", "program": "dft", "known_error": "On metals with no moment on V to Ni or in an f shell in our tests, it told rightly whether a magnet has a net moment or is an antiferromagnet in 4 of 7, gave moments to 7 of 18 that have no magnetic order, and made weak magnets' moments several times too large. Its competing phases and elements may have used any of our builds. Put on one zero, their energies agreed within 0.13 meV per atom in nine of ten, but about one magnetic run in fifty ended in another state."}, "notes": ["The moments are spins alone, and a site's is that within a sphere whose radius is about 0.4 of its atom's shortest bond.", "The values with spin–orbit coupling rest on a further run, with no atom moved and the spins started along c. All the others leave it out.", "r²SCAN can give a metal moments that are too large, or that the real one lacks, and can choose the wrong order."], "caution": "Some of these results are doubtful; see the notes after them.", "structure": {"cell": {"a": 4.646, "c": 6.62}, "sites": [["Ti", "4i", 0, 0.5, 0.2386], ["Nb", "1a", 0, 0, 0], ["Nb", "1b", 0, 0, 0.5], ["Nb", "1c", 0.5, 0.5, 0], ["Sn", "1d", 0.5, 0.5, 0.5]], "relaxed_in": "r²SCAN", "starting_structure": "a calculated one from the Alexandria database"}, "values": {"magnetic_order": "antiferromagnetic", "kind_of_order_is_decided_in_this_method": true, "net_moment_μB_per_formula_unit": 0.0, "site_moments_μB": {"Ti": [0.81, -0.81]}, "with_spin_orbit": {"sizes_of_spin_moments_μB": {"Ti": 0.8}}, "without_it_on_the_same_k_points": {"sizes_of_spin_moments_μB": {"Ti": 0.8}}, "list_of_orders": [{"order": "the ground state's order (spins opposed in all of the Ti–Ti pairs at 3.13 Å)", "energy_meV_per_magnetic_atom": -28}, {"order": "no moments", "energy_meV_per_magnetic_atom": 0}]}, "ground_state": {"method": "r²SCAN", "program": "dft", "energy_above_hull_meV_per_atom": 49}, "notes_on_the_results": {"notes": ["By their coarse meshes of k-points, the list's energies can be several meV off.", "Spins are opposed in all of the Ti–Ti pairs at 3.16 Å and in all at 3.28 Å. The spins form alternating (101) layers, 1.9 Å apart.", "This is the lowest state found from 12 collinear starts. The list's distances and energies, per Ti, are from rougher runs with fewer k-points, on the structure relaxed from parallel spins. With the two compared states relaxed and with the full k-points, this state lies 31 meV per Ti below the state without moments."]}}